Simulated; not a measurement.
{"formula": "LiPSeS2", "space_group": "C2/m", "property": "electric field gradients and quadrupole couplings", "method": {"name": "r²SCAN", "program": "dft", "known_error": "In our tests on 74 crystals, 83 quadrupole couplings of various elements lay typically 10% from the measured ones, and within 25% four times in five, though small ones can be far off."}, "notes": ["The gradients are for atoms at rest. Vzz is the tensor's principal value of largest size. A coupling is the size of eQVzz/h, for the isotope's tabulated quadrupole moment Q (Stone, IAEA, INDC(NDS)-0833, 2021). A site's number counts its element's sites in the structure's order.", "The remaining notes are on the crystal's structure and ground state.", "The gap in r²SCAN is typically 20 to 30% too narrow, by our tests."], "structure": {"cell": {"a": 11.192, "b": 7.226, "c": 6.497, "beta": 123.2}, "sites": [["Li", "4g", 0, 0.2383, 0], ["P", "4i", 0.1579, 0, 0.5705], ["Se", "4h", 0, 0.234, 0.5], ["S", "4i", 0.1968, 0, 0.3037], ["S", "4i", 0.3232, 0, 0.9162]], "relaxed_in": "r²SCAN", "starting_structure": "a calculated one, made by putting other elements into a structure from the Materials Project or the Crystallography Open Database and relaxing it with the learned potential PET-OMat"}, "values": {"sites": {"Li": {"Vzz_1e21_V_per_m2": 0.153, "asymmetry": 0.18, "Vzz_axis": "at 75° to its shortest bond (to S)", "isotope": "7Li", "quadrupole_coupling_size_MHz": 0.148, "highest_NQR_line_MHz": 0.074}, "P": {"Vzz_1e21_V_per_m2": -3.7, "asymmetry": 0.66}, "Se": {"Vzz_1e21_V_per_m2": -48.9, "asymmetry": 0.5}, "S1": {"Vzz_1e21_V_per_m2": 19.1, "asymmetry": 0.04, "isotope": "33S", "quadrupole_coupling_size_MHz": 32.1, "highest_NQR_line_MHz": 16.1}, "S2": {"Vzz_1e21_V_per_m2": 19.6, "asymmetry": 0.13, "isotope": "33S", "quadrupole_coupling_size_MHz": 32.9, "highest_NQR_line_MHz": 16.5}}}, "ground_state": {"method": "r²SCAN", "program": "dft", "energy_above_hull_meV_per_atom": 33, "magnetic_order": "none"}, "run_times": {"this_property": ["r²SCAN single point with electric field gradients (10 atoms, 192 k-points): 17 s on 4 vCPUs (Intel Xeon)."]}}